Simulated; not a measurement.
{"formula": "K2CdI2F2", "space_group": "I4/mmm", "property": "effective masses", "method": {"name": "r²SCAN+rVV10 without spin–orbit coupling or phonons, as the bare bands' conductivity masses, averaged over each edge's carriers at 300 K", "program": "The DFT code and BoltzTraP2 26.3.1", "known_error": "In our tests against HSE06 with spin–orbit coupling, r²SCAN's mean masses were 8% off for the electrons of 12 semiconductors and 13% off for the holes of nine, which were mostly too light."}, "notes": ["A carrier's mass is the harmonic mean over directions.", "The distance to the next band is the least at one k-point, among the states within 0.1 eV of the edge.", "Spin–orbit coupling on its heavy atoms can change the masses markedly.", "Spin–orbit coupling splits a degenerate valence top, and can make the holes' density-of-states mass lighter.", "Coordinates of k are in the reciprocal axes of the conventional cell.", "The remaining notes are on the crystal's structure and ground state.", "The gap of a halide in r²SCAN+rVV10 is typically 25 to 35% too narrow, by our tests.", "With spin–orbit coupling a gap in r²SCAN+rVV10 is usually too narrow, so it needn't be nearer the real one than the gap without."], "caution": "The crystal's structure or ground state is in some doubt; see the notes after the results.", "structure": {"cell": {"a": 4.634, "c": 17.009}, "sites": [["K", "4e", 0, 0, 0.3963], ["Cd", "2a", 0, 0, 0], ["I", "4e", 0, 0, 0.1676], ["F", "4c", 0, 0.5, 0]], "relaxed_in": "r²SCAN+rVV10", "starting_structure": "a calculated one, made by putting other elements into a structure from the Materials Project or the Crystallography Open Database and relaxing it with the learned potential PET-OMat"}, "values": {"electron_mass_mₑ": 0.45, "electron_masses_by_direction_mₑ": {"in the ab plane": 0.54, "along c": 0.33}, "electron_density_of_states_mass_mₑ": 0.44, "effective_density_of_conduction_states_at_300_K_per_cm3": 7.4e+18, "conduction_bottom_at": "Γ", "distance_to_the_next_conduction_band_eV": 2.94, "hole_mass_mₑ": 2.3, "hole_masses_by_direction_mₑ": {"in the ab plane": 1.6, "along c": 13}, "hole_density_of_states_mass_mₑ": 4.4, "effective_density_of_valence_states_at_300_K_per_cm3": 2.3e+20, "valence_top_at": "zone-boundary point k = (0, 0, 1)", "distance_to_the_next_valence_band_eV": 0.0}, "ground_state": {"method": "r²SCAN+rVV10", "program": "dft", "energy_above_hull_meV_per_atom": 4, "magnetic_order": "none"}, "notes_on_the_results": {"notes": ["Two bands meet at the valence top, to within 5 meV.", "The remaining notes are on the crystal's structure and ground state.", "The crystal's strongest bonds, judged by their lengths, formed layers before its relaxation, and now form a three-dimensional network."]}, "run_times": {"this_property": ["r²SCAN+rVV10 single point with band energies, 2 runs (7 atoms, 75 k-points): 11 s (bands at 23 k-points) and 15 s (bands at 48 k-points) on 4 vCPUs (Intel Xeon).", "r²SCAN+rVV10 single point with band energies, 4 runs (7 atoms, 75 k-points): from 6 s (bands at 120 k-points) to 17 s (bands at 320 k-points) on 16 vCPUs, summing to 40 s.", "BoltzTraP2, band interpolation and Boltzmann transport (7 atoms, 4 bands, 301 irreducible k-points): 20 s on 4 vCPUs (Intel Xeon).", "Together these used 14 vCPU-minutes."]}}